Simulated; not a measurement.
{"formula": "Ce3Al", "space_group": "P6_3/mmc", "property": "a calculation that gave no result", "of": "the elastic constants, and the bulk, shear and Young's moduli, in a hybrid", "method": {"name": "small strains in a hybrid, starting from the crystal as relaxed in HSEsol", "program": "dft", "in_general": "The crystal is strained slightly along each independent direction, in the hybrid that relaxed it and its own magnetic order. Each cell's atoms are relaxed on a coarse k-mesh, and r²SCAN's change of stress on a fine one corrects for that, except in a magnetic or correlated insulator, or where a strain nearly closes r²SCAN's gap. The moduli are Hill's means at 0 K. The DFT code relaxes the crystal and each strained cell's atoms, and gives the stresses. Our own scripts combine them and fit the constants."}, "notes": ["Its times may leave out other runs that it had begun."], "structure": {"cell": {"a": 7.056, "c": 5.376}, "sites": [["Ce", "6h", 0.8199, 0.6398, 0.25], ["Al", "2c", "1/3", "2/3", 0.25]], "relaxed_in": "HSEsol", "starting_structure": "a measured one from the Crystallography Open Database"}, "notes_on_the_results": {"notes": ["The electrons did not reach self-consistency."]}, "run_times": {"this_calculation": ["r²SCAN relaxation in a fixed cell for the elastic constants, 3 runs (8 atoms, 1,300 k-points, spin-polarised): from 70 s (3 steps) to 2.5 min (2 steps) on 16 vCPUs, summing to 5.0 min.", "r²SCAN relaxation in a fixed cell for the elastic constants, with its SCF unconverged, 4 runs (8 atoms, 1,300 k-points, spin-polarised): from 13 min to 31 min (5 steps) on 16 vCPUs, summing to 81 min.", "Together these used 23 vCPU-hours."]}}